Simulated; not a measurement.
{"formula": "AgAu4Zn2Al", "space_group": "R-3m", "property": "orbital make-up of the electronic states", "method": {"name": "r²SCAN, with Löwdin's projections of the states", "program": "our DFT code", "known_error": "In our tests on 61 crystals, our DFT code and VASP agreed within 0.05 eV on a centre and 1 point on a share nine times in ten, but another choice of orbitals often changes a share by 10 to 60% of itself, and typically moves a centre by 0.1 eV, or by 0.3 for an early metal's d and 0.7 for a metal's p."}, "notes": ["Our DFT code projects the states on free atoms' orbitals, made orthogonal by Löwdin's method, and our own script averages over energy, so counts and shares are approximate.", "A shell's centre is the mean energy of the middle 80% of its filled states, over all its element's atoms, and its marks are the means around their 10% and 90% points. Its count includes its share of the bonds, so a formally empty shell has one too.", "In our tests against measurement (in arXiv:1505.05245 and arXiv:2007.11150), r²SCAN put the d states of Zn and Cd 1.6 to 3.2 eV too high.", "Energies are from the Fermi level, and states are counted down to −12 eV, or −17 for Zn 3d and Al 3p. A shell may have gaps between its marks, so its centre is a mean and needn't be a level. Weight in a distant band can pull a mark far out, and the centre too.", "Densities of states are of both spins, and are converged to about 5%, except beside narrow peaks and in dips. Those at the Fermi level are averaged over about 0.1 eV, so beside a steep edge they take in its tail.", "These states are calculated without spin–orbit coupling, which would split Au 5d."], "caution": "Some of these results are doubtful; see the notes after them.", "values": {"filled_shells": {"Ag 4d": {"electrons_per_atom": 9.9, "centre_eV": -4.9, "lower_mark_eV": -6.5, "upper_mark_eV": -3.6}, "Au 5d": {"electrons_per_atom": 9.7, "centre_eV": -5.21, "lower_mark_eV": -7.0, "upper_mark_eV": -3.6}, "Zn 3d": {"electrons_per_atom": 10.0, "centre_eV": -7.89, "lower_mark_eV": -8.2, "upper_mark_eV": -6.8}, "Al 3p": {"electrons_per_atom": 2.8, "centre_eV": -4.54, "lower_mark_eV": -8.3, "upper_mark_eV": -0.7}}, "states_at_the_fermi_level_per_eV_per_atom": 0.24, "mean_states_per_eV_per_atom_in_ranges_from_the_fermi_level": {"−1.5 to 0 eV": 0.25, "−0.3 to 0 eV": 0.24, "0 to 0.3 eV": 0.23, "0 to 1.5 eV": 0.23}, "shares_at_the_fermi_level_percent": {"Al 3p": 17, "Au 5d": 13, "Ag 4d": 2, "Zn 3d": 1, "the rest": 67}, "states_at_the_fermi_level_per_eV_per_atom_of_its_element": {"Ag 4d": 0.041, "Au 5d": 0.064, "Zn 3d": 0.005, "Al 3p": 0.32}}, "structure": {"cell": {"a": 4.497, "c": 22.266}, "sites": [["Ag", "3a", 0, 0, 0], ["Au", "6c", 0, 0, 0.1322], ["Au", "6c", 0, 0, 0.3839], ["Zn", "6c", 0, 0, 0.2577], ["Al", "3b", 0, 0, 0.5]], "relaxed_in": "r²SCAN", "starting_structure": "a calculated one from the Alexandria database"}, "ground_state": {"method": "r²SCAN", "program": "our DFT code", "energy_above_hull_meV_per_atom": 22, "magnetic_order": "none"}, "notes_on_the_results": {"notes": ["Within 1.5 eV of the Fermi level the density of states, per eV and atom and averaged over about 0.1 eV, is highest (0.28) at the lower end of that range. Within 1.5 eV of the Fermi level it is lowest (0.22) at +1.20 eV.", "The rest of the states lies in shells that aren't named, such as most elements' outer s, or in no orbital, as between the atoms. At the Fermi level it is so large that the named shells are a poor description. Most metals' empty p shells aren't projected on, so their neighbours' counts and shares take in part of that weight."]}, "run_times": {"this_property": ["Our DFT code, r²SCAN single point with density of states (8 atoms, 9×9×9 k-mesh, 17×17×17 k-mesh for the density of states): 25 s on 16 vCPUs (AMD EPYC)."]}}